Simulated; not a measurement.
{"formula": "LiNpTi2O8", "space_group": "C2/m", "property": "effective masses", "method": {"name": "r²SCAN without spin–orbit coupling or phonons, as the bare bands' conductivity masses, averaged over each edge's carriers at 300 K", "program": "The DFT code and BoltzTraP2 26.3.1"}, "notes": ["A carrier's mass is the harmonic mean over directions.", "The distance to the next band is the least at one k-point, among the states within 0.1 eV of the edge.", "A density-of-states mass gives the effective density of states at 300 K, and can lie under the conductivity mass where a band isn't parabolic.", "Values are capped at 50 mₑ. A heavier mass is only rough, and the interpolation's noise can make it far too light.", "In reality an actinide's 5f bands are much changed by spin–orbit coupling and by correlation, which are left out, so the figures for any edge that is made of them are only a rough guide.", "Coordinates of k are in the reciprocal axes of the conventional cell.", "The remaining notes are on the crystal's structure and ground state.", "Where empty 5f levels set the gap, that in r²SCAN can be far narrower than a hybrid functional's, and we haven't tested it against measurement.", "With spin–orbit coupling a gap in r²SCAN is usually too narrow, so it needn't be nearer the real one than the gap without."], "caution": "Some of these results are doubtful; see the notes after them.", "structure": {"cell": {"a": 6.819, "b": 6.791, "c": 5.975, "beta": 92.11}, "sites": [["Li", "2a", 0, 0, 0], ["Np", "2c", 0, 0, 0.5], ["Ti", "4i", 0.4708, 0, 0.2297], ["O", "4g", 0, 0.3187, 0], ["O", "4h", 0, 0.311, 0.5], ["O", "4i", 0.1949, 0, 0.724], ["O", "4i", 0.2014, 0, 0.247]], "relaxed_in": "r²SCAN", "starting_structure": "a calculated one from the Alexandria database"}, "values": {"electron_mass_mₑ": "over 50", "electron_masses_by_direction_mₑ": {"along a": 32, "along b": "over 50", "normal to the ab plane": "over 50"}, "electron_density_of_states_mass_mₑ": 30, "effective_density_of_conduction_states_at_300_K_per_cm3": 4.1e+21, "conduction_bottom_at": "zone-boundary point k = (1, 0, −0.5)", "distance_to_the_next_conduction_band_eV": 0.46, "hole_mass_mₑ": 1.7, "hole_masses_by_direction_mₑ": {"at 20° from the normal to the bc plane": 1.1, "along b": 2.3, "at 20° from c": 2.3}, "hole_density_of_states_mass_mₑ": 1.8, "effective_density_of_valence_states_at_300_K_per_cm3": 6.1e+19, "valence_top_at": "zone-boundary point k = (0, 0, 0.5)", "distance_to_the_next_valence_band_eV": 0.15}, "ground_state": {"method": "r²SCAN", "program": "dft", "energy_above_hull_meV_per_atom": 79, "magnetic_order": "none"}, "notes_on_the_results": {"notes": ["Electrons, whose edge lies at the zone-boundary point k = (1, 0, −0.5): 32.5 mₑ along a, 93 along b and 3600 normal to the ab plane, with a harmonic mean of 72. Their density-of-states mass, with all bands and valleys, is 29.8 mₑ. At the edge's own wavevector, the next band lies 0.53 eV higher. Among the states within 0.1 eV of the edge, that vertical distance falls to about 0.46 eV.", "With spin–orbit coupling the conduction bottom is at Γ, so the electrons' masses may differ from these.", "The gap of these bands, 0.91 eV, is well under HSE06's with spin–orbit coupling, 2.23, so their edges may be other states than the real ones, or have other shapes."], "on_the_method": {"known_error": "We have no test on bands as narrow as its electrons', whose masses depend strongly on the functional, and whose real carriers often hop as small polarons."}}, "run_times": {"this_property": ["r²SCAN single point with band energies, 5 runs (12 atoms, 192 k-points): from 7 s (bands at 109 k-points) to 16 s (bands at 320 k-points) on 16 vCPUs, summing to 54 s.", "BoltzTraP2, band interpolation and Boltzmann transport (12 atoms, 4 bands, 617 irreducible k-points): 9 s on 4 vCPUs (AMD EPYC).", "Together these used 15 vCPU-minutes."]}}